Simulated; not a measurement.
{"formula": "Fe5Co3", "space_group": "Cmmm", "property": "electric field gradients and quadrupole couplings", "method": {"name": "r²SCAN", "program": "dft", "known_error": "In our tests on 74 crystals, none a known magnet or with a U, 83 quadrupole couplings lay typically 10% from the measured ones, but small ones can be far off, and in four salts with nearly degenerate d orbitals Fe's Mössbauer splittings were mostly 1.6 to 3 times too large."}, "notes": ["The gradients are for atoms at rest. Vzz is the tensor's principal value of largest size. A coupling is the size of eQVzz/h, for the isotope's tabulated quadrupole moment Q (Stone, IAEA, INDC(NDS)-0833, 2021). A site's number counts its element's sites in the structure's order.", "The gradients are those of the magnetic state, whose order, uneven filling of the orbitals or slight distortion can give a site a gradient or an asymmetry that the structure's symmetry forbids. Where it makes a site's atoms differ, the largest is given. An NQR line leaves out the hyperfine field of that order, which would split it.", "The remaining notes are on the crystal's structure and ground state.", "r²SCAN can give a metal moments that are too large, or that the real one lacks, and can choose the wrong order."], "caution": "Some of these results are doubtful; see the notes after them.", "structure": {"cell": {"a": 5.671, "b": 8.023, "c": 4.01}, "sites": [["Fe", "2a", 0, 0, 0], ["Fe", "4e", 0.25, 0.25, 0], ["Fe", "4h", 0.2509, 0, 0.5], ["Co", "2b", 0.5, 0, 0], ["Co", "4j", 0, 0.2501, 0.5]], "relaxed_in": "r²SCAN", "starting_structure": "a calculated one from the Alexandria database"}, "values": {"sites": {"Fe1": {"Vzz_1e21_V_per_m2": 0.34, "asymmetry": 0.19}, "Fe2": {"Vzz_1e21_V_per_m2": -2.02, "asymmetry": 0.14}, "Fe3": {"Vzz_1e21_V_per_m2": 1.24, "asymmetry": 0.98}, "Co1": {"Vzz_1e21_V_per_m2": -1.15, "asymmetry": 0.08, "Vzz_axis": "along a", "isotope": "59Co", "quadrupole_coupling_size_MHz": 11.6, "highest_NQR_line_MHz": 2.49}, "Co2": {"Vzz_1e21_V_per_m2": 0.66, "asymmetry": 0.14, "Vzz_axis": "along a", "isotope": "59Co", "quadrupole_coupling_size_MHz": 6.74, "highest_NQR_line_MHz": 1.44}}}, "ground_state": {"method": "r²SCAN", "program": "dft", "energy_above_hull_meV_per_atom": 0, "magnetic_order": "ferromagnetic"}, "notes_on_the_results": {"notes": ["By Löwdin's projections, Co1's d orbitals hold 7.78 electrons, and dxy + dx²−y² − (dxz + dyz)/2 − dz² is −0.01, with z along the axis of Vzz; Co2's d orbitals hold 7.79 electrons, and dxy + dx²−y² − (dxz + dyz)/2 − dz² is +0.01, with z along the axis of Vzz. These counts move charge from anions to cations, so they compare only between sites with like neighbours, and to about 0.03 electron. A positive imbalance makes Vzz more positive, but uneven p orbitals, which aren't counted, often outweigh it.", "At Fe1, Fe2 and Fe3, a coarser mesh of k-points may change the gradient by up to a quarter, or by 0.04 × 10²¹ V/m² where it is small.", "Where the asymmetry is near 1, Vzz's sign and axis say little."]}, "run_times": {"this_property": ["r²SCAN single point with electric field gradients, 2 runs (8 atoms, spin-polarised): 63 s (1,936 k-points) and 1.8 min (4,000 k-points) on 16 vCPUs (AMD EPYC).", "r²SCAN single point (8 atoms, 864 k-points, spin-polarised): 25 s on 16 vCPUs (AMD EPYC).", "Together these used 53 vCPU-minutes."]}}